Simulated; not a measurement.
{"material": "amorphous SiO₂/largely crystalline HfO₂ with an oxide layer of 75% Lu and 25% Zr", "family": "dipole layers between amorphous silica and largely crystalline hafnia", "design": {"dopant": "Lu", "codopant": "Zr", "share": 25}, "added_cations_1e14_per_cm2": {"Lu": 5.44, "Zr": 1.81}, "method": "Learned potentials made this structure. NEP89 quenched the two films, and PET-MAD relaxed them, and then, with every mass set to 25 u, melted the middle of the stack at 5000 K, held it at 3200 K for 4.5 ps, cooled it to 1400 K in 9 ps and then to 100 K, and relaxed it. r²SCAN at 500 eV (PAW, Γ point, dipole correction) then relaxed it for up to 12 steps, towards 0.12 eV/Å. Atoms tagged 0 stayed where the potentials put them, and those tagged 2 moved as one body. The undoped stacks' and crystalline oxides' values were calculated beforehand in the DFT code, with the same PAW files. A threshold shift is the vacuum step of a blank, which is the same stack with a layer of HfO₂, less this stack's.", "check_against_measurements": "This method missed its check: for six elements, differences between mean shifts were 0.32 V off, where 0.25 was allowed and predicting no change gives 0.44. That supports a large change's direction, and not its size. The other quantities are unchecked. No measured shift was compared for Lu. No measured shift was compared for Zr.", "limits": "There is no silicon channel, gate metal or fixed charge, and the layer was put at the interface by hand. The potentials have no explicit long-range electrostatics. PET-MAD's energies favour large dipoles more than r²SCAN's do, so it probably exaggerates differences between layers. The slab's free faces can set its gap. The melt's height is fixed by an assumed volume for each oxide, which the added thickness mostly repeats.", "note": "This is one small glass. Its step scatters from glass to glass by 0.6 to 1.2 V, depending on the layer, so only the mean of many is a prediction. A state's shares are as the DFT code divides it among the atoms, and another division would give other shares.", "zero_of_the_shifts": "The blank only adds HfO₂ to HfO₂, which should shift nothing, yet its vacuum step lies 0.26 ± 0.05 V from that of the stack with no layer, for an unknown cause. So the zero of these shifts is unsure by about that much, and those from the blank were mostly more negative than the measured ones. This layer's mean shift is negative from the blank and positive from the stack with no layer, so the calculation doesn't show which way it moves a threshold.", "threshold_shift_of_all_cells_V": {"mean": -0.255, "standard_error": 0.071, "cells": 127, "mean_from_the_stack_with_no_layer": 0.009}, "r2SCAN": {"vacuum_step_hafnia_less_silica_eV": -0.501, "slab_gap_eV": 3.477, "highest_filled_state_shares": {"O": 0.95, "Si": 0.0, "Hf": 0.05, "Lu": 0.0, "Zr": 0.0}, "lowest_empty_state_shares": {"O": 0.43, "Si": 0.0, "Hf": 0.56, "Lu": 0.01, "Zr": 0.0}, "threshold_shift_V": -1.427, "largest_force_left_eV_per_angstrom": 0.066, "dopants": {"Lu": {"effective_coordination_number": 5.34, "oxygen_bond_angstrom": 2.221, "share_of_its_oxygens_on_Si": 0.44, "share_of_its_oxygens_on_Hf": 0.6}, "Zr": {"effective_coordination_number": 5.01, "oxygen_bond_angstrom": 2.057, "share_of_its_oxygens_on_Si": 0.55, "share_of_its_oxygens_on_Hf": 0.45}}, "Si_O_Si_bridges": 39, "oxygens_on_one_Si": 18, "O_O_bonds": 0}, "structure_from_the_learned_potentials": {"cell_angstrom": [10.5, 10.5, 29.0], "elements": "O O O O Si O O Si Si Si O O Si O O O O Si Si O O O O O Si Si O Si O O O O O Si Si Si O Si Si Si Si O O O O O O Si O O O O O O O O O O Si Si Si O O Si O O Si O O O Si O O O O O Hf O O Hf O O O O Hf O O O O O O O Hf O Hf O Hf O O Hf O O Hf Hf Hf Hf O Hf Hf O O Hf O O Hf O O O O O O Hf Hf O Hf O O O O O Hf Hf Hf O O Hf O Hf O O Hf O O O O O O O O Lu Lu O O Zr Lu Lu O O Lu Lu O Zr O O O", "tags": "101101000001100010010001011001010111111110001101100101011110111010010001211112222122122111112211122211121112211212122121211121121212222212211222111111111111111111111", "positions_angstrom": [[2.73, 5.71, 12.142], [8.428, 9.501, 7.368], [0.956, 2.249, 9.685], [0.971, 3.809, 12.492], [6.46, 1.243, 5.891], [5.457, 9.098, 11.753], [7.334, 5.438, 5.608], [0.918, 10.482, 6.405], [5.293, 10.36, 8.136], [8.407, 6.592, 6.066], [3.147, 2.494, 5.974], [6.099, 0.632, 13.973], [7.057, 9.02, 11.291], [2.041, 4.934, 5.944], [6.105, 4.55, 7.858], [6.341, 0.931, 7.484], [4.966, 10.384, 9.691], [0.314, 2.493, 8.218], [7.405, 8.448, 8.063], [1.61, 8.171, 9.782], [0.814, 1.424, 7.128], [8.409, 8.034, 5.236], [5.873, 8.886, 7.674], [8.111, 4.738, 16.427], [0.693, 5.272, 6.812], [4.394, 10.221, 11.186], [4.509, 1.215, 11.796], [3.574, 0.929, 6.019], [9.287, 2.164, 8.611], [5.341, 2.884, 9.868], [3.861, 0.274, 7.495], [2.846, 9.821, 11.435], [2.281, 0.068, 5.507], [0.401, 9.125, 9.106], [1.124, 5.29, 11.963], [7.304, 1.045, 12.978], [5.187, 0.581, 18.004], [0.704, 6.842, 9.419], [9.984, 1.504, 10.064], [4.885, 8.039, 16.106], [1.619, 9.758, 12.516], [7.872, 6.982, 7.559], [10.147, 10.115, 5.457], [5.003, 0.852, 5.221], [7.777, 7.959, 12.346], [9.883, 7.808, 9.181], [0.218, 3.897, 7.477], [5.329, 2.57, 11.485], [6.405, 4.92, 14.443], [9.927, 5.966, 6.041], [1.153, 6.205, 8.04], [4.443, 5.261, 9.993], [7.592, 0.254, 5.231], [0.211, 9.058, 12.139], [3.555, 4.084, 7.985], [7.624, 10.461, 11.784], [5.213, 6.39, 12.197], [6.794, 2.39, 12.161], [8.006, 4.877, 14.799], [6.264, 4.364, 6.226], [4.263, 5.314, 11.595], [10.256, 10.407, 9.823], [0.609, 5.636, 10.482], [4.898, 4.13, 8.898], [9.567, 1.882, 11.536], [6.743, 2.852, 5.776], [3.355, 4.049, 6.359], [8.929, 1.838, 17.622], [0.94, 9.397, 7.609], [4.732, 4.597, 5.671], [8.635, 9.6, 5.758], [7.349, 8.657, 9.734], [4.612, 9.57, 21.963], [3.346, 1.771, 15.498], [1.873, 6.012, 18.462], [2.243, 4.867, 15.535], [6.533, 4.228, 17.557], [7.381, 0.824, 23.723], [2.083, 9.568, 21.757], [0.841, 2.57, 23.346], [7.381, 7.826, 23.735], [9.712, 6.397, 17.858], [7.381, 4.319, 23.729], [4.938, 4.324, 23.772], [10.27, 2.474, 13.369], [4.937, 7.818, 23.774], [4.616, 2.572, 21.958], [4.266, 7.634, 20.07], [6.354, 8.994, 19.093], [6.35, 2.813, 18.928], [0.238, 2.119, 15.343], [6.211, 5.862, 18.889], [6.086, 2.571, 23.352], [9.859, 9.57, 21.966], [0.812, 5.498, 16.88], [9.352, 4.414, 20.055], [4.416, 2.46, 19.404], [4.939, 0.823, 23.774], [7.332, 6.079, 21.774], [6.084, 9.57, 23.355], [8.419, 6.5, 14.516], [0.582, 8.187, 19.754], [6.53, 7.301, 20.11], [0.836, 6.071, 23.348], [9.747, 2.553, 19.33], [0.609, 9.845, 18.701], [8.546, 7.475, 20.109], [3.498, 7.821, 22.243], [6.08, 6.072, 23.355], [3.888, 4.359, 20.014], [8.853, 0.925, 20.089], [8.745, 7.822, 22.256], [9.341, 9.165, 14.911], [7.331, 9.572, 21.77], [3.87, 5.985, 18.768], [4.615, 6.073, 21.955], [10.193, 4.324, 23.776], [3.206, 2.74, 17.898], [2.134, 7.824, 23.721], [3.803, 0.716, 20.15], [9.861, 6.074, 21.962], [10.264, 6.427, 19.761], [1.505, 2.165, 17.111], [9.282, 9.543, 17.682], [3.501, 4.322, 22.24], [0.835, 0.155, 16.652], [2.488, 9.574, 18.219], [2.088, 2.573, 21.757], [4.673, 4.956, 17.152], [2.134, 4.318, 23.714], [9.306, 0.583, 15.955], [3.503, 0.821, 22.24], [8.749, 4.323, 22.255], [10.194, 0.822, 23.775], [9.864, 2.574, 21.962], [0.839, 9.568, 23.347], [0.392, 3.682, 17.725], [8.751, 0.822, 22.252], [2.134, 0.819, 23.711], [7.33, 0.232, 16.384], [4.256, 9.536, 19.041], [2.085, 6.077, 21.761], [10.192, 7.819, 23.779], [7.336, 2.577, 21.768], [9.015, 3.959, 13.97], [8.62, 1.224, 13.966], [4.303, 7.039, 14.939], [1.34, 0.674, 13.285], [0.527, 7.048, 15.598], [2.228, 6.737, 14.3], [6.27, 6.968, 13.819], [2.202, 8.817, 13.754], [0.896, 1.405, 18.977], [5.498, 0.855, 15.883], [7.423, 0.336, 18.571], [4.177, 3.868, 15.373], [6.504, 7.889, 15.939], [4.52, 3.799, 12.222], [8.704, 7.772, 16.496], [2.36, 10.423, 15.164], [4.318, 7.72, 17.572], [9.608, 7.928, 13.358], [0.455, 6.379, 12.974], [5.873, 2.836, 16.18], [4.334, 9.559, 15.732]]}, "structure_after_r2SCAN": {"cell_angstrom": [10.5, 10.5, 29.0], "elements": "O O O O Si O O Si Si Si O O Si O O O O Si Si O O O O O Si Si O Si O O O O O Si Si Si O Si Si Si Si O O O O O O Si O O O O O O O O O O Si Si Si O O Si O O Si O O O Si O O O O O Hf O O Hf O O O O Hf O O O O O O O Hf O Hf O Hf O O Hf O O Hf Hf Hf Hf O Hf Hf O O Hf O O Hf O O O O O O Hf Hf O Hf O O O O O Hf Hf Hf O O Hf O Hf O O Hf O O O O O O O O Lu Lu O O Zr Lu Lu O O Lu Lu O Zr O O O", "tags": "101101000001100010010001011001010111111110001101100101011110111010010001211112222122122111112211122211121112211212122121211121121212222212211222111111111111111111111", "positions_angstrom": [[2.884, 5.787, 12.106], [8.428, 9.501, 7.368], [0.975, 2.236, 9.664], [1.18, 3.842, 12.416], [6.46, 1.243, 5.891], [5.596, 9.163, 11.76], [7.334, 5.438, 5.608], [0.918, 10.482, 6.405], [5.293, 10.36, 8.136], [8.407, 6.592, 6.066], [3.147, 2.494, 5.974], [6.344, 0.686, 13.937], [7.185, 9.091, 11.267], [2.041, 4.934, 5.944], [6.105, 4.55, 7.858], [6.341, 0.931, 7.484], [5.094, 10.468, 9.696], [0.314, 2.493, 8.218], [7.405, 8.448, 8.063], [1.661, 8.19, 9.744], [0.814, 1.424, 7.128], [8.409, 8.034, 5.236], [5.873, 8.886, 7.674], [8.434, 4.819, 16.34], [0.693, 5.272, 6.812], [4.531, 10.276, 11.182], [4.617, 1.254, 11.839], [3.574, 0.929, 6.019], [9.287, 2.164, 8.611], [5.358, 2.898, 9.872], [3.861, 0.274, 7.495], [2.98, 9.866, 11.296], [2.281, 0.068, 5.507], [0.422, 9.133, 9.113], [1.282, 5.344, 11.949], [7.521, 1.124, 12.923], [5.604, 0.636, 17.947], [0.751, 6.859, 9.42], [9.996, 1.51, 10.051], [5.161, 8.197, 16.022], [1.787, 9.82, 12.407], [7.872, 6.982, 7.559], [10.147, 10.115, 5.457], [5.003, 0.852, 5.221], [7.942, 8.043, 12.298], [9.916, 7.808, 9.214], [0.218, 3.897, 7.477], [5.436, 2.607, 11.49], [6.657, 4.996, 14.396], [9.927, 5.966, 6.041], [1.153, 6.205, 8.04], [4.503, 5.292, 9.974], [7.592, 0.254, 5.231], [0.39, 9.106, 12.055], [3.555, 4.084, 7.985], [7.77, 10.536, 11.706], [5.382, 6.418, 12.172], [6.924, 2.45, 12.117], [8.275, 4.95, 14.723], [6.264, 4.364, 6.226], [4.404, 5.362, 11.579], [10.265, 10.412, 9.817], [0.703, 5.66, 10.486], [4.898, 4.13, 8.898], [9.624, 1.943, 11.516], [6.743, 2.852, 5.776], [3.355, 4.049, 6.359], [9.319, 1.92, 17.539], [0.94, 9.397, 7.609], [4.732, 4.597, 5.671], [8.635, 9.6, 5.758], [7.398, 8.675, 9.716], [5.151, 9.687, 21.88], [3.636, 1.933, 15.416], [2.25, 6.086, 18.376], [2.596, 4.989, 15.437], [6.869, 4.329, 17.483], [7.92, 0.94, 23.639], [2.622, 9.685, 21.673], [1.38, 2.687, 23.262], [7.919, 7.943, 23.651], [10.07, 6.479, 17.761], [7.919, 4.436, 23.646], [5.476, 4.441, 23.688], [10.491, 2.51, 13.29], [5.476, 7.935, 23.69], [5.155, 2.689, 21.874], [4.686, 7.722, 19.998], [6.783, 9.056, 19.048], [6.733, 2.918, 18.849], [0.553, 2.154, 15.228], [6.646, 5.98, 18.78], [6.625, 2.688, 23.268], [10.398, 9.686, 21.882], [1.174, 5.596, 16.799], [9.829, 4.522, 19.971], [4.808, 2.597, 19.356], [5.478, 0.939, 23.69], [7.871, 6.196, 21.69], [6.623, 9.687, 23.271], [8.666, 6.569, 14.445], [0.988, 8.294, 19.631], [6.963, 7.364, 20.064], [1.374, 6.188, 23.264], [10.167, 2.66, 19.217], [0.995, 9.973, 18.63], [8.982, 7.575, 20.022], [4.037, 7.937, 22.159], [6.619, 6.188, 23.271], [4.342, 4.504, 19.941], [9.351, 0.993, 19.992], [9.284, 7.939, 22.173], [9.632, 9.229, 14.834], [7.869, 9.689, 21.686], [4.247, 6.114, 18.679], [5.154, 6.189, 21.871], [10.732, 4.441, 23.693], [3.597, 2.828, 17.853], [2.673, 7.94, 23.637], [4.276, 0.839, 20.091], [10.4, 6.191, 21.878], [10.677, 6.531, 19.653], [1.918, 2.265, 17.008], [9.642, 9.639, 17.586], [4.04, 4.438, 22.156], [1.23, 0.232, 16.571], [2.889, 9.723, 18.247], [2.626, 2.69, 21.673], [5.02, 5.077, 17.074], [2.673, 4.434, 23.63], [9.645, 0.657, 15.891], [4.042, 0.938, 22.157], [9.288, 4.439, 22.171], [10.733, 0.939, 23.691], [10.402, 2.691, 21.879], [1.378, 9.685, 23.263], [0.769, 3.768, 17.586], [9.29, 0.938, 22.168], [2.673, 0.935, 23.627], [7.678, 0.343, 16.328], [4.667, 9.638, 19.021], [2.624, 6.194, 21.678], [10.731, 7.936, 23.695], [7.875, 2.693, 21.684], [9.24, 4.01, 13.876], [8.849, 1.278, 13.904], [4.556, 7.192, 14.871], [1.522, 0.764, 13.118], [0.857, 7.158, 15.543], [2.494, 6.856, 14.21], [6.498, 7.049, 13.754], [2.44, 8.933, 13.638], [1.315, 1.532, 18.87], [5.831, 0.95, 15.874], [7.841, 0.396, 18.521], [4.559, 4.014, 15.239], [6.777, 8.043, 15.822], [4.666, 3.859, 12.237], [9.017, 7.863, 16.451], [2.657, 10.607, 14.982], [4.658, 7.856, 17.505], [9.796, 7.999, 13.29], [0.643, 6.434, 12.966], [6.19, 2.929, 16.109], [4.583, 9.702, 15.652]]}, "run_times": ["melt and quench of 2 cells with the learned potential PET-MAD, 64 runs (165 atoms): 2,137 to 4,841 s each on 4 vCPUs (AMD EPYC, Intel Xeon).", "r²SCAN relaxation, 127 runs (165 atoms): 140 to 736 s each on 16 vCPUs (AMD EPYC, Intel Xeon).", "HSE06 single point, 4 runs (165 atoms): 404 to 910 s each on 16 vCPUs (AMD EPYC, Intel Xeon)."]}